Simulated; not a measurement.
{"material": "amorphous Si₀.₆Ti₀.₄O₂ on GaN", "family": "amorphous insulators on GaN and silicon carbide", "design": {"channel": "GaN", "host": "Si", "guest": "Ti", "share": 0.4, "nitrogen": 0}, "what": "one periodic stack of amorphous Si₀.₆Ti₀.₄O₂ and GaN(0001), with two interfaces", "formula": "Ga120Ti16H18N120O89Si24", "method": "Quenched from the melt with the learned potential PET-MAD, and partly relaxed in r²SCAN with the channel's inner planes held. The barriers use this stack's line-up, HSE06 edges for the channel, and dielectric-dependent PBE0 edges for the vibrating glass. The channel is two mirrored halves, whose backs are capped with hydrogen and face each other across a gap.", "check_against_measurements": {"summary": "Barriers for holes were compared with 18 photoemission values from three groups, mostly of simple oxides on GaN. A change of insulator within one group's values was 0.63 eV off, against 1.03 eV for predicting no change, but among the metal oxides alone it was hardly better than predicting no change. Barriers for electrons failed the same check (1.6 eV off, no better than no change), and oxynitrides, the interface's own dipole and the other properties are unchecked.", "properties": {"barrier for holes": {"bar": "missed, with an error in a change of 0.63 eV, where 0.5 was allowed and predicting no change gives 1.03", "least_change_taken_as_resolved": "0.65 eV"}}, "failed": {"barrier for electrons": "an error in a change of 1.63 eV, against a bar of 0.50 and 1.60 for predicting no change"}}, "known_limit": "Against 12 measured cases on GaN and SiC, ten of this method's conduction edges were within about 0.8 eV, as often high as low. MgO's was about 3 eV too low, and that of an oxide of Al and Ti 1.5 eV too high. So a change in the barrier for electrons between insulators was no better than predicting none.", "caveats": ["By our own rule, a cell is partly crystallised if its cations' strongest Bragg peak is over half a perfect crystal's. Glassy ones have 0.15 to 0.4 of it, and some lie between.", "The hybrid's gaps of these glasses can miss those of real films by about 2 eV either way. Silica's is 9.9 eV against a measured 8.9 (Afanas'ev and Stesmans, 2000), and MgO's barriers on GaN are 2.3 eV for holes and 0.1 for electrons, against a measured 1.2 and 2.8 (Supardan and colleagues, 2019)."], "against_photoemission": "This very pair wasn't compared. In the check's SiO₂ on GaN, the barrier for holes is within 0.1 eV of the median of 2 series of measurements (whose values span 1.2 eV). This design may miss by another amount.", "quench_ps": 13.8, "partly_crystallised": false, "strongest_bragg_peak_of_the_cations": 0.191, "barriers_ev": {"electrons": 2.199, "holes": 1.712}, "r2scan_gap_at_one_k_point_ev": 2.329, "largest_force_left_ev_angstrom": 0.125, "structure_from_learned_potential": {"lattice_angstrom": [[9.567, 5.524, 0.0], [-9.567, 5.524, 0.0], [0.0, 0.0, 48.19]], "sites_fractional": [["Ga", 0.9974, 0.5038, 0.5814], ["Ga", 0.1734, 0.8296, 0.5837], ["Ga", 0.9969, 0.0076, 0.5828], ["Ga", 0.1667, 0.3451, 0.5825], ["Ga", 0.3197, 0.656, 0.5844], ["Ga", 0.334, 0.1791, 0.5849], ["Ga", 0.4987, 0.5079, 0.5816], ["Ga", 0.6602, 0.8251, 0.585], ["Ga", 0.4911, 0.0069, 0.58], ["Ga", 0.6653, 0.3291, 0.5798], ["Ga", 0.8291, 0.6632, 0.5802], ["Ga", 0.8209, 0.1595, 0.579], ["N", 0.165, 0.6647, 0.5677], ["N", 0.323, 0.0062, 0.569], ["N", 0.1639, 0.1736, 0.5699], ["N", 0.3328, 0.5019, 0.5674], ["N", 0.4932, 0.8316, 0.5728], ["N", 0.5016, 0.34, 0.5698], ["N", 0.6685, 0.6708, 0.5677], ["N", 0.8247, 0.9931, 0.5683], ["N", 0.662, 0.1642, 0.5654], ["N", 0.8311, 0.501, 0.5665], ["N", 0.0025, 0.836, 0.5729], ["N", 0.9914, 0.3304, 0.5701], ["Ga", 0.1671, 0.6666, 0.5281], ["Ga", 0.3312, 0.0014, 0.5286], ["Ga", 0.167, 0.168, 0.5291], ["Ga", 0.3333, 0.5004, 0.5278], ["Ga", 0.4995, 0.8324, 0.5298], ["Ga", 0.4999, 0.3341, 0.5288], ["Ga", 0.6669, 0.6676, 0.5279], ["Ga", 0.8317, 0.9979, 0.5283], ["Ga", 0.6664, 0.1667, 0.5265], ["Ga", 0.8332, 0.5001, 0.5273], ["Ga", 0.0012, 0.834, 0.5295], ["Ga", 0.9993, 0.3332, 0.5286], ["N", 0.0, 0.5, 0.515], ["N", 0.1667, 0.8333, 0.515], ["N", 0.0, 0.0, 0.515], ["N", 0.1667, 0.3333, 0.515], ["N", 0.3333, 0.6667, 0.515], ["N", 0.3333, 0.1667, 0.515], ["N", 0.5, 0.5, 0.515], ["N", 0.6667, 0.8333, 0.515], ["N", 0.5, 0.0, 0.515], ["N", 0.6667, 0.3333, 0.515], ["N", 0.8333, 0.6667, 0.515], ["N", 0.8333, 0.1667, 0.515], ["Ga", 0.0, 0.5, 0.4744], ["Ga", 0.1667, 0.8333, 0.4744], ["Ga", 0.0, 0.0, 0.4744], ["Ga", 0.1667, 0.3333, 0.4744], ["Ga", 0.3333, 0.6667, 0.4744], ["Ga", 0.3333, 0.1667, 0.4744], ["Ga", 0.5, 0.5, 0.4744], ["Ga", 0.6667, 0.8333, 0.4744], ["Ga", 0.5, 0.0, 0.4744], ["Ga", 0.6667, 0.3333, 0.4744], ["Ga", 0.8333, 0.6667, 0.4744], ["Ga", 0.8333, 0.1667, 0.4744], ["N", 0.1667, 0.6667, 0.4612], ["N", 0.3333, 1.0, 0.4612], ["N", 0.1667, 0.1667, 0.4612], ["N", 0.3333, 0.5, 0.4612], ["N", 0.5, 0.8333, 0.4612], ["N", 0.5, 0.3333, 0.4612], ["N", 0.6667, 0.6667, 0.4612], ["N", 0.8333, 1.0, 0.4612], ["N", 0.6667, 0.1667, 0.4612], ["N", 0.8333, 0.5, 0.4612], ["N", 0.0, 0.8333, 0.4612], ["N", 1.0, 0.3333, 0.4612], ["Ga", 0.1667, 0.6667, 0.4205], ["Ga", 0.3333, 1.0, 0.4205], ["Ga", 0.1667, 0.1667, 0.4205], ["Ga", 0.3333, 0.5, 0.4205], ["Ga", 0.5, 0.8333, 0.4205], ["Ga", 0.5, 0.3333, 0.4205], ["Ga", 0.6667, 0.6667, 0.4205], ["Ga", 0.8333, 1.0, 0.4205], ["Ga", 0.6667, 0.1667, 0.4205], ["Ga", 0.8333, 0.5, 0.4205], ["Ga", 0.0, 0.8333, 0.4205], ["Ga", 1.0, 0.3333, 0.4205], ["N", 0.0, 0.5, 0.4073], ["N", 0.1667, 0.8333, 0.4073], ["N", 0.0, 0.0, 0.4073], ["N", 0.1667, 0.3333, 0.4073], ["N", 0.3333, 0.6667, 0.4073], ["N", 0.3333, 0.1667, 0.4073], ["N", 0.5, 0.5, 0.4073], ["N", 0.6667, 0.8333, 0.4073], ["N", 0.5, 0.0, 0.4073], ["N", 0.6667, 0.3333, 0.4073], ["N", 0.8333, 0.6667, 0.4073], ["N", 0.8333, 0.1667, 0.4073], ["Ga", 0.0, 0.5, 0.3666], ["Ga", 0.1667, 0.8333, 0.3666], ["Ga", 0.0, 0.0, 0.3666], ["Ga", 0.1667, 0.3333, 0.3666], ["Ga", 0.3333, 0.6667, 0.3666], ["Ga", 0.3333, 0.1667, 0.3666], ["Ga", 0.5, 0.5, 0.3666], ["Ga", 0.6667, 0.8333, 0.3666], ["Ga", 0.5, 0.0, 0.3666], ["Ga", 0.6667, 0.3333, 0.3666], ["Ga", 0.8333, 0.6667, 0.3666], ["Ga", 0.8333, 0.1667, 0.3666], ["N", 0.1667, 0.6667, 0.3534], ["N", 0.3333, 1.0, 0.3534], ["N", 0.1667, 0.1667, 0.3534], ["N", 0.3333, 0.5, 0.3534], ["N", 0.5, 0.8333, 0.3534], ["N", 0.5, 0.3333, 0.3534], ["N", 0.6667, 0.6667, 0.3534], ["N", 0.8333, 1.0, 0.3534], ["N", 0.6667, 0.1667, 0.3534], ["N", 0.8333, 0.5, 0.3534], ["N", 0.0, 0.8333, 0.3534], ["N", 1.0, 0.3333, 0.3534], ["H", 0.3333, 1.0, 0.3322], ["H", 0.1667, 0.1667, 0.3322], ["H", 0.3333, 0.5, 0.3322], ["H", 0.5, 0.8333, 0.3322], ["H", 0.6667, 0.6667, 0.3322], ["H", 0.6667, 0.1667, 0.3322], ["H", 0.8333, 0.5, 0.3322], ["H", 0.0, 0.8333, 0.3322], ["H", 1.0, 0.3333, 0.3322], ["Ga", 0.9945, 0.4972, 0.0021], ["Ga", 0.1623, 0.8284, 0.002], ["Ga", 0.0017, 0.9961, 0.9981], ["Ga", 0.167, 0.3329, 0.0061], ["Ga", 0.3276, 0.6594, 0.9977], ["Ga", 0.3367, 0.1687, 0.0006], ["Ga", 0.506, 0.4997, 0.9985], ["Ga", 0.6664, 0.836, 0.9985], ["Ga", 0.4934, 0.9987, 0.9977], ["Ga", 0.6645, 0.3293, 0.0017], ["Ga", 0.8297, 0.6634, 0.0009], ["Ga", 0.8297, 0.1619, 0.0008], ["N", 0.1647, 0.6624, 0.0134], ["N", 0.3272, 0.9966, 0.0138], ["N", 0.1656, 0.1649, 0.0129], ["N", 0.3372, 0.4984, 0.0127], ["N", 0.4936, 0.8295, 0.011], ["N", 0.5011, 0.3353, 0.0144], ["N", 0.6662, 0.6702, 0.0131], ["N", 0.8375, 0.9992, 0.0128], ["N", 0.6621, 0.1594, 0.0137], ["N", 0.83, 0.4982, 0.0148], ["N", 0.996, 0.8299, 0.0138], ["N", 0.9998, 0.3325, 0.0141], ["Ga", 0.1672, 0.6664, 0.0539], ["Ga", 0.3334, 0.9997, 0.0538], ["Ga", 0.1664, 0.1645, 0.0542], ["Ga", 0.3362, 0.5018, 0.0539], ["Ga", 0.4993, 0.8334, 0.0524], ["Ga", 0.5004, 0.3343, 0.0541], ["Ga", 0.6667, 0.6676, 0.0535], ["Ga", 0.8341, 0.9993, 0.0533], ["Ga", 0.6653, 0.165, 0.0538], ["Ga", 0.8324, 0.5, 0.0546], ["Ga", 0.9991, 0.833, 0.054], ["Ga", 0.9988, 0.333, 0.0548], ["N", 0.0, 0.5, 0.0672], ["N", 0.1667, 0.8333, 0.0672], ["N", 0.0, 0.0, 0.0672], ["N", 0.1667, 0.3333, 0.0672], ["N", 0.3333, 0.6667, 0.0672], ["N", 0.3333, 0.1667, 0.0672], ["N", 0.5, 0.5, 0.0672], ["N", 0.6667, 0.8333, 0.0672], ["N", 0.5, 0.0, 0.0672], ["N", 0.6667, 0.3333, 0.0672], ["N", 0.8333, 0.6667, 0.0672], ["N", 0.8333, 0.1667, 0.0672], ["Ga", 0.0, 0.5, 0.1078], ["Ga", 0.1667, 0.8333, 0.1078], ["Ga", 0.0, 0.0, 0.1078], ["Ga", 0.1667, 0.3333, 0.1078], ["Ga", 0.3333, 0.6667, 0.1078], ["Ga", 0.3333, 0.1667, 0.1078], ["Ga", 0.5, 0.5, 0.1078], ["Ga", 0.6667, 0.8333, 0.1078], ["Ga", 0.5, 0.0, 0.1078], ["Ga", 0.6667, 0.3333, 0.1078], ["Ga", 0.8333, 0.6667, 0.1078], ["Ga", 0.8333, 0.1667, 0.1078], ["N", 0.1667, 0.6667, 0.1211], ["N", 0.3333, 1.0, 0.1211], ["N", 0.1667, 0.1667, 0.1211], ["N", 0.3333, 0.5, 0.1211], ["N", 0.5, 0.8333, 0.1211], ["N", 0.5, 0.3333, 0.1211], ["N", 0.6667, 0.6667, 0.1211], ["N", 0.8333, 1.0, 0.1211], ["N", 0.6667, 0.1667, 0.1211], ["N", 0.8333, 0.5, 0.1211], ["N", 0.0, 0.8333, 0.1211], ["N", 1.0, 0.3333, 0.1211], ["Ga", 0.1667, 0.6667, 0.1617], ["Ga", 0.3333, 1.0, 0.1617], ["Ga", 0.1667, 0.1667, 0.1617], ["Ga", 0.3333, 0.5, 0.1617], ["Ga", 0.5, 0.8333, 0.1617], ["Ga", 0.5, 0.3333, 0.1617], ["Ga", 0.6667, 0.6667, 0.1617], ["Ga", 0.8333, 1.0, 0.1617], ["Ga", 0.6667, 0.1667, 0.1617], ["Ga", 0.8333, 0.5, 0.1617], ["Ga", 0.0, 0.8333, 0.1617], ["Ga", 1.0, 0.3333, 0.1617], ["N", 0.0, 0.5, 0.175], ["N", 0.1667, 0.8333, 0.175], ["N", 0.0, 0.0, 0.175], ["N", 0.1667, 0.3333, 0.175], ["N", 0.3333, 0.6667, 0.175], ["N", 0.3333, 0.1667, 0.175], ["N", 0.5, 0.5, 0.175], ["N", 0.6667, 0.8333, 0.175], ["N", 0.5, 0.0, 0.175], ["N", 0.6667, 0.3333, 0.175], ["N", 0.8333, 0.6667, 0.175], ["N", 0.8333, 0.1667, 0.175], ["Ga", 0.0, 0.5, 0.2156], ["Ga", 0.1667, 0.8333, 0.2156], ["Ga", 0.0, 0.0, 0.2156], ["Ga", 0.1667, 0.3333, 0.2156], ["Ga", 0.3333, 0.6667, 0.2156], ["Ga", 0.3333, 0.1667, 0.2156], ["Ga", 0.5, 0.5, 0.2156], ["Ga", 0.6667, 0.8333, 0.2156], ["Ga", 0.5, 0.0, 0.2156], ["Ga", 0.6667, 0.3333, 0.2156], ["Ga", 0.8333, 0.6667, 0.2156], ["Ga", 0.8333, 0.1667, 0.2156], ["N", 0.1667, 0.6667, 0.2289], ["N", 0.3333, 1.0, 0.2289], ["N", 0.1667, 0.1667, 0.2289], ["N", 0.3333, 0.5, 0.2289], ["N", 0.5, 0.8333, 0.2289], ["N", 0.5, 0.3333, 0.2289], ["N", 0.6667, 0.6667, 0.2289], ["N", 0.8333, 1.0, 0.2289], ["N", 0.6667, 0.1667, 0.2289], ["N", 0.8333, 0.5, 0.2289], ["N", 0.0, 0.8333, 0.2289], ["N", 1.0, 0.3333, 0.2289], ["H", 0.3333, 1.0, 0.25], ["H", 0.1667, 0.1667, 0.25], ["H", 0.3333, 0.5, 0.25], ["H", 0.5, 0.8333, 0.25], ["H", 0.6667, 0.6667, 0.25], ["H", 0.6667, 0.1667, 0.25], ["H", 0.8333, 0.5, 0.25], ["H", 0.0, 0.8333, 0.25], ["H", 1.0, 0.3333, 0.25], ["O", 0.4639, 0.9391, 0.8614], ["Ti", 0.6364, 0.619, 0.6416], ["Si", 0.6152, 0.1096, 0.6335], ["O", 0.2738, 0.8145, 0.6151], ["Si", 0.8342, 0.4948, 0.6284], ["Si", 0.6703, 0.3238, 0.932], ["O", 0.3245, 0.2144, 0.6749], ["O", 0.7679, 0.4285, 0.7161], ["O", 0.1478, 0.1718, 0.7314], ["Si", 0.9175, 0.3272, 0.9463], ["Ti", 0.9724, 0.1864, 0.8276], ["O", 0.2908, 0.7955, 0.6729], ["O", 0.6844, 0.8786, 0.9619], ["O", 0.5124, 0.1214, 0.6113], ["O", 0.2564, 0.0004, 0.9277], ["O", 0.5418, 0.1338, 0.8225], ["O", 0.0876, 0.9924, 0.6919], ["O", 0.3262, 0.2578, 0.6185], ["O", 0.073, 0.3652, 0.9368], ["Ti", 0.9926, 0.6459, 0.9393], ["Si", 0.1063, 0.9149, 0.9422], ["O", 0.3199, 0.0754, 0.8528], ["Ti", 0.9186, 0.6013, 0.8168], ["Si", 0.1409, 0.4328, 0.6447], ["O", 0.9145, 0.9174, 0.8632], ["O", 0.2529, 0.6573, 0.7731], ["O", 0.7374, 0.0822, 0.6162], ["O", 0.3046, 0.5529, 0.8202], ["O", 0.1582, 0.4988, 0.8651], ["O", 0.7658, 0.427, 0.8198], ["Ti", 0.2626, 0.2059, 0.8541], ["O", 0.7156, 0.6335, 0.7442], ["O", 0.5479, 0.8621, 0.7975], ["O", 0.0015, 0.7924, 0.9205], ["Si", 0.5369, 0.8497, 0.871], ["O", 0.2349, 0.6889, 0.7184], ["Ti", 0.7303, 0.0213, 0.7298], ["O", 0.2761, 0.5956, 0.9624], ["O", 0.5234, 0.196, 0.9209], ["O", 0.0458, 0.9899, 0.9614], ["Si", 0.857, 0.2232, 0.6669], ["O", 0.9757, 0.3121, 0.6436], ["O", 0.1397, 0.538, 0.6676], ["O", 0.2243, 0.4451, 0.7171], ["Si", 0.6807, 0.5883, 0.9422], ["O", 0.6962, 0.7101, 0.9215], ["O", 0.8905, 0.0168, 0.9117], ["Si", 0.4078, 0.0086, 0.839], ["O", 0.0872, 0.614, 0.8244], ["O", 0.7433, 0.6692, 0.6755], ["O", 0.3956, 0.9224, 0.7544], ["O", 0.3014, 0.5205, 0.9112], ["O", 0.1948, 0.3823, 0.7654], ["O", 0.8198, 0.0778, 0.8052], ["O", 0.1179, 0.7938, 0.9635], ["Ti", 0.5863, 0.3061, 0.8112], ["Ti", 0.5607, 0.467, 0.7584], ["O", 0.3647, 0.1915, 0.964], ["Si", 0.1986, 0.5286, 0.9337], ["O", 0.1386, 0.139, 0.883], ["O", 0.9899, 0.572, 0.6163], ["O", 0.4531, 0.0038, 0.9612], ["Si", 0.2476, 0.0497, 0.6813], ["Si", 0.0249, 0.0244, 0.7199], ["O", 0.5112, 0.5296, 0.7875], ["O", 0.8849, 0.0347, 0.7141], ["O", 0.2413, 0.376, 0.6553], ["Si", 0.8245, 0.005, 0.6322], ["O", 0.6025, 0.6151, 0.8413], ["O", 0.8122, 0.3222, 0.922], ["O", 0.9744, 0.058, 0.6184], ["Si", 0.1604, 0.6618, 0.6877], ["O", 0.1185, 0.6126, 0.9224], ["Si", 0.1496, 0.513, 0.8314], ["O", 0.5625, 0.9333, 0.7117], ["Si", 0.35, 0.3203, 0.6495], ["Si", 0.8463, 0.3417, 0.7245], ["O", 0.8211, 0.4816, 0.6614], ["Si", 0.9671, 0.057, 0.8818], ["Ti", 0.7185, 0.8841, 0.9256], ["O", 0.1893, 0.484, 0.6124], ["O", 0.5909, 0.8914, 0.903], ["Ti", 0.1683, 0.5161, 0.7473], ["O", 0.5446, 0.5251, 0.9615], ["O", 0.0304, 0.3625, 0.819], ["O", 0.9176, 0.6877, 0.7834], ["O", 0.6989, 0.4779, 0.9221], ["O", 0.5881, 0.3331, 0.7739], ["O", 0.341, 0.4127, 0.863], ["O", 0.7401, 0.3432, 0.6147], ["Si", 0.2449, 0.3372, 0.737], ["O", 0.7669, 0.5968, 0.6186], ["O", 0.4417, 0.3271, 0.8262], ["Ti", 0.4448, 0.5033, 0.8246], ["O", 0.8238, 0.6438, 0.9622], ["O", 0.9794, 0.9007, 0.7428], ["O", 0.9545, 0.4747, 0.9641], ["O", 0.7191, 0.8409, 0.6248], ["O", 0.4239, 0.6846, 0.8702], ["O", 0.5122, 0.4467, 0.6537], ["Ti", 0.3728, 0.825, 0.787], ["Ti", 0.8424, 0.7736, 0.7656], ["O", 0.9281, 0.1597, 0.8637], ["O", 0.1337, 0.1744, 0.8276], ["O", 0.6656, 0.8733, 0.8513], ["O", 0.3308, 0.013, 0.7047], ["O", 0.6658, 0.3177, 0.9649], ["O", 0.8498, 0.1871, 0.9639], ["O", 0.3162, 0.893, 0.8152], ["O", 0.9808, 0.4439, 0.7431], ["O", 0.8756, 0.6941, 0.8401], ["O", 0.4998, 0.9599, 0.6471], ["Si", 0.7125, 0.9262, 0.7932], ["O", 0.4069, 0.3759, 0.7368], ["Ti", 0.7709, 0.7858, 0.842], ["Ti", 0.3818, 0.8906, 0.7182], ["Si", 0.3066, 0.5273, 0.8778], ["O", 0.7525, 0.19, 0.7397], ["O", 0.7033, 0.2018, 0.6598], ["O", 0.2558, 0.9829, 0.6513], ["Ti", 0.8286, 0.5793, 0.6914], ["Si", 0.3303, 0.8906, 0.6448], ["O", 0.7786, 0.8247, 0.8019], ["Si", 0.4045, 0.0987, 0.944], ["O", 0.5117, 0.6055, 0.6145], ["O", 0.9005, 0.2953, 0.6966], ["O", 0.7332, 0.9184, 0.7594], ["O", 0.0209, 0.6732, 0.6924], ["O", 0.8344, 0.0641, 0.6633]]}, "structure_after_r2scan": {"lattice_angstrom": [[9.567, 5.524, 0.0], [-9.567, 5.524, 0.0], [0.0, 0.0, 48.19]], "sites_fractional": [["Ga", 0.9983, 0.5017, 0.5813], ["Ga", 0.1753, 0.8262, 0.5833], ["Ga", 0.0011, 0.0061, 0.5827], ["Ga", 0.1685, 0.3455, 0.5832], ["Ga", 0.324, 0.6622, 0.5844], ["Ga", 0.3352, 0.1763, 0.5846], ["Ga", 0.4988, 0.5056, 0.5822], ["Ga", 0.6654, 0.8251, 0.5844], ["Ga", 0.4945, 0.0052, 0.5803], ["Ga", 0.6686, 0.3289, 0.5799], ["Ga", 0.8295, 0.6606, 0.581], ["Ga", 0.8232, 0.1583, 0.5794], ["N", 0.1657, 0.662, 0.5673], ["N", 0.3258, 0.0039, 0.5692], ["N", 0.1669, 0.1742, 0.57], ["N", 0.3344, 0.5042, 0.568], ["N", 0.4987, 0.8324, 0.5722], ["N", 0.5032, 0.3381, 0.5699], ["N", 0.6695, 0.6681, 0.568], ["N", 0.8293, 0.9934, 0.5682], ["N", 0.6643, 0.1634, 0.5657], ["N", 0.833, 0.5008, 0.5665], ["N", 0.004, 0.8333, 0.5729], ["N", 0.9931, 0.3293, 0.57], ["Ga", 0.1671, 0.6661, 0.5278], ["Ga", 0.3317, 0.0012, 0.5287], ["Ga", 0.1673, 0.1684, 0.5292], ["Ga", 0.3335, 0.5009, 0.5282], ["Ga", 0.5001, 0.8323, 0.5297], ["Ga", 0.5003, 0.3342, 0.529], ["Ga", 0.6671, 0.6672, 0.5281], ["Ga", 0.8323, 0.9982, 0.5282], ["Ga", 0.6668, 0.1667, 0.5267], ["Ga", 0.8335, 0.5003, 0.5274], ["Ga", 0.001, 0.8333, 0.5296], ["Ga", 0.9995, 0.333, 0.5287], ["N", 0.0, 0.5, 0.515], ["N", 0.1667, 0.8333, 0.515], ["N", 0.0, 0.0, 0.515], ["N", 0.1667, 0.3333, 0.515], ["N", 0.3333, 0.6667, 0.515], ["N", 0.3333, 0.1667, 0.515], ["N", 0.5, 0.5, 0.515], ["N", 0.6667, 0.8333, 0.515], ["N", 0.5, 0.0, 0.515], ["N", 0.6667, 0.3333, 0.515], ["N", 0.8333, 0.6667, 0.515], ["N", 0.8333, 0.1667, 0.515], ["Ga", 0.0, 0.5, 0.4744], ["Ga", 0.1667, 0.8333, 0.4744], ["Ga", 0.0, 0.0, 0.4744], ["Ga", 0.1667, 0.3333, 0.4744], ["Ga", 0.3333, 0.6667, 0.4744], ["Ga", 0.3333, 0.1667, 0.4744], ["Ga", 0.5, 0.5, 0.4744], ["Ga", 0.6667, 0.8333, 0.4744], ["Ga", 0.5, 0.0, 0.4744], ["Ga", 0.6667, 0.3333, 0.4744], ["Ga", 0.8333, 0.6667, 0.4744], ["Ga", 0.8333, 0.1667, 0.4744], ["N", 0.1667, 0.6667, 0.4612], ["N", 0.3333, 1.0, 0.4612], ["N", 0.1667, 0.1667, 0.4612], ["N", 0.3333, 0.5, 0.4612], ["N", 0.5, 0.8333, 0.4612], ["N", 0.5, 0.3333, 0.4612], ["N", 0.6667, 0.6667, 0.4612], ["N", 0.8333, 1.0, 0.4612], ["N", 0.6667, 0.1667, 0.4612], ["N", 0.8333, 0.5, 0.4612], ["N", 0.0, 0.8333, 0.4612], ["N", 1.0, 0.3333, 0.4612], ["Ga", 0.1667, 0.6667, 0.4205], ["Ga", 0.3333, 1.0, 0.4205], ["Ga", 0.1667, 0.1667, 0.4205], ["Ga", 0.3333, 0.5, 0.4205], ["Ga", 0.5, 0.8333, 0.4205], ["Ga", 0.5, 0.3333, 0.4205], ["Ga", 0.6667, 0.6667, 0.4205], ["Ga", 0.8333, 1.0, 0.4205], ["Ga", 0.6667, 0.1667, 0.4205], ["Ga", 0.8333, 0.5, 0.4205], ["Ga", 0.0, 0.8333, 0.4205], ["Ga", 1.0, 0.3333, 0.4205], ["N", 0.0, 0.5, 0.4073], ["N", 0.1667, 0.8333, 0.4073], ["N", 0.0, 0.0, 0.4073], ["N", 0.1667, 0.3333, 0.4073], ["N", 0.3333, 0.6667, 0.4073], ["N", 0.3333, 0.1667, 0.4073], ["N", 0.5, 0.5, 0.4073], ["N", 0.6667, 0.8333, 0.4073], ["N", 0.5, 0.0, 0.4073], ["N", 0.6667, 0.3333, 0.4073], ["N", 0.8333, 0.6667, 0.4073], ["N", 0.8333, 0.1667, 0.4073], ["Ga", 0.0, 0.5, 0.3666], ["Ga", 0.1667, 0.8333, 0.3666], ["Ga", 0.0, 0.0, 0.3666], ["Ga", 0.1667, 0.3333, 0.3666], ["Ga", 0.3333, 0.6667, 0.3666], ["Ga", 0.3333, 0.1667, 0.3666], ["Ga", 0.5, 0.5, 0.3666], ["Ga", 0.6667, 0.8333, 0.3666], ["Ga", 0.5, 0.0, 0.3666], ["Ga", 0.6667, 0.3333, 0.3666], ["Ga", 0.8333, 0.6667, 0.3666], ["Ga", 0.8333, 0.1667, 0.3666], ["N", 0.1667, 0.6667, 0.3534], ["N", 0.3333, 1.0, 0.3534], ["N", 0.1667, 0.1667, 0.3534], ["N", 0.3333, 0.5, 0.3534], ["N", 0.5, 0.8333, 0.3534], ["N", 0.5, 0.3333, 0.3534], ["N", 0.6667, 0.6667, 0.3534], ["N", 0.8333, 1.0, 0.3534], ["N", 0.6667, 0.1667, 0.3534], ["N", 0.8333, 0.5, 0.3534], ["N", 0.0, 0.8333, 0.3534], ["N", 1.0, 0.3333, 0.3534], ["H", 0.3333, 1.0, 0.3322], ["H", 0.1667, 0.1667, 0.3322], ["H", 0.3333, 0.5, 0.3322], ["H", 0.5, 0.8333, 0.3322], ["H", 0.6667, 0.6667, 0.3322], ["H", 0.6667, 0.1667, 0.3322], ["H", 0.8333, 0.5, 0.3322], ["H", 0.0, 0.8333, 0.3322], ["H", 1.0, 0.3333, 0.3322], ["Ga", 0.9954, 0.4982, 0.0022], ["Ga", 0.1636, 0.8291, 0.0019], ["Ga", 0.0036, 0.9967, 0.9981], ["Ga", 0.1684, 0.3342, 0.0056], ["Ga", 0.3293, 0.6606, 0.9982], ["Ga", 0.3381, 0.1697, 0.0004], ["Ga", 0.5082, 0.5013, 0.9983], ["Ga", 0.6679, 0.8368, 0.9988], ["Ga", 0.4953, 0.9998, 0.9977], ["Ga", 0.6656, 0.3302, 0.0015], ["Ga", 0.8311, 0.6641, 0.0007], ["Ga", 0.8309, 0.1627, 0.0007], ["N", 0.1658, 0.6632, 0.0135], ["N", 0.3289, 0.9976, 0.0136], ["N", 0.1673, 0.1661, 0.0128], ["N", 0.3391, 0.4993, 0.0127], ["N", 0.4953, 0.8309, 0.0113], ["N", 0.5026, 0.3364, 0.0143], ["N", 0.668, 0.671, 0.0132], ["N", 0.8394, 0.0005, 0.0128], ["N", 0.6635, 0.1607, 0.0137], ["N", 0.831, 0.499, 0.0147], ["N", 0.9974, 0.8304, 0.0138], ["N", 0.001, 0.3335, 0.014], ["Ga", 0.1672, 0.6666, 0.054], ["Ga", 0.3335, 0.9998, 0.0537], ["Ga", 0.1666, 0.1648, 0.054], ["Ga", 0.3364, 0.5017, 0.0539], ["Ga", 0.4996, 0.8337, 0.0525], ["Ga", 0.5007, 0.3345, 0.054], ["Ga", 0.667, 0.6676, 0.0534], ["Ga", 0.8344, 0.9996, 0.0533], ["Ga", 0.6654, 0.1652, 0.0537], ["Ga", 0.8323, 0.5001, 0.0545], ["Ga", 0.9991, 0.8329, 0.0539], ["Ga", 0.999, 0.3331, 0.0547], ["N", 0.0, 0.5, 0.0672], ["N", 0.1667, 0.8333, 0.0672], ["N", 0.0, 0.0, 0.0672], ["N", 0.1667, 0.3333, 0.0672], ["N", 0.3333, 0.6667, 0.0672], ["N", 0.3333, 0.1667, 0.0672], ["N", 0.5, 0.5, 0.0672], ["N", 0.6667, 0.8333, 0.0672], ["N", 0.5, 0.0, 0.0672], ["N", 0.6667, 0.3333, 0.0672], ["N", 0.8333, 0.6667, 0.0672], ["N", 0.8333, 0.1667, 0.0672], ["Ga", 0.0, 0.5, 0.1078], ["Ga", 0.1667, 0.8333, 0.1078], ["Ga", 0.0, 0.0, 0.1078], ["Ga", 0.1667, 0.3333, 0.1078], ["Ga", 0.3333, 0.6667, 0.1078], ["Ga", 0.3333, 0.1667, 0.1078], ["Ga", 0.5, 0.5, 0.1078], ["Ga", 0.6667, 0.8333, 0.1078], ["Ga", 0.5, 0.0, 0.1078], ["Ga", 0.6667, 0.3333, 0.1078], ["Ga", 0.8333, 0.6667, 0.1078], ["Ga", 0.8333, 0.1667, 0.1078], ["N", 0.1667, 0.6667, 0.1211], ["N", 0.3333, 1.0, 0.1211], ["N", 0.1667, 0.1667, 0.1211], ["N", 0.3333, 0.5, 0.1211], ["N", 0.5, 0.8333, 0.1211], ["N", 0.5, 0.3333, 0.1211], ["N", 0.6667, 0.6667, 0.1211], ["N", 0.8333, 1.0, 0.1211], ["N", 0.6667, 0.1667, 0.1211], ["N", 0.8333, 0.5, 0.1211], ["N", 0.0, 0.8333, 0.1211], ["N", 1.0, 0.3333, 0.1211], ["Ga", 0.1667, 0.6667, 0.1617], ["Ga", 0.3333, 1.0, 0.1617], ["Ga", 0.1667, 0.1667, 0.1617], ["Ga", 0.3333, 0.5, 0.1617], ["Ga", 0.5, 0.8333, 0.1617], ["Ga", 0.5, 0.3333, 0.1617], ["Ga", 0.6667, 0.6667, 0.1617], ["Ga", 0.8333, 1.0, 0.1617], ["Ga", 0.6667, 0.1667, 0.1617], ["Ga", 0.8333, 0.5, 0.1617], ["Ga", 0.0, 0.8333, 0.1617], ["Ga", 1.0, 0.3333, 0.1617], ["N", 0.0, 0.5, 0.175], ["N", 0.1667, 0.8333, 0.175], ["N", 0.0, 0.0, 0.175], ["N", 0.1667, 0.3333, 0.175], ["N", 0.3333, 0.6667, 0.175], ["N", 0.3333, 0.1667, 0.175], ["N", 0.5, 0.5, 0.175], ["N", 0.6667, 0.8333, 0.175], ["N", 0.5, 0.0, 0.175], ["N", 0.6667, 0.3333, 0.175], ["N", 0.8333, 0.6667, 0.175], ["N", 0.8333, 0.1667, 0.175], ["Ga", 0.0, 0.5, 0.2156], ["Ga", 0.1667, 0.8333, 0.2156], ["Ga", 0.0, 0.0, 0.2156], ["Ga", 0.1667, 0.3333, 0.2156], ["Ga", 0.3333, 0.6667, 0.2156], ["Ga", 0.3333, 0.1667, 0.2156], ["Ga", 0.5, 0.5, 0.2156], ["Ga", 0.6667, 0.8333, 0.2156], ["Ga", 0.5, 0.0, 0.2156], ["Ga", 0.6667, 0.3333, 0.2156], ["Ga", 0.8333, 0.6667, 0.2156], ["Ga", 0.8333, 0.1667, 0.2156], ["N", 0.1667, 0.6667, 0.2289], ["N", 0.3333, 1.0, 0.2289], ["N", 0.1667, 0.1667, 0.2289], ["N", 0.3333, 0.5, 0.2289], ["N", 0.5, 0.8333, 0.2289], ["N", 0.5, 0.3333, 0.2289], ["N", 0.6667, 0.6667, 0.2289], ["N", 0.8333, 1.0, 0.2289], ["N", 0.6667, 0.1667, 0.2289], ["N", 0.8333, 0.5, 0.2289], ["N", 0.0, 0.8333, 0.2289], ["N", 1.0, 0.3333, 0.2289], ["H", 0.3333, 1.0, 0.25], ["H", 0.1667, 0.1667, 0.25], ["H", 0.3333, 0.5, 0.25], ["H", 0.5, 0.8333, 0.25], ["H", 0.6667, 0.6667, 0.25], ["H", 0.6667, 0.1667, 0.25], ["H", 0.8333, 0.5, 0.25], ["H", 0.0, 0.8333, 0.25], ["H", 1.0, 0.3333, 0.25], ["O", 0.4626, 0.9234, 0.8612], ["Ti", 0.6374, 0.6053, 0.643], ["Si", 0.6157, 0.0869, 0.6344], ["O", 0.2837, 0.7997, 0.6134], ["Si", 0.8393, 0.4881, 0.6286], ["Si", 0.675, 0.3271, 0.9318], ["O", 0.3358, 0.1941, 0.6751], ["O", 0.7769, 0.4127, 0.7165], ["O", 0.1604, 0.1562, 0.7324], ["Si", 0.9208, 0.3298, 0.9465], ["Ti", 0.9824, 0.1821, 0.8286], ["O", 0.2918, 0.7647, 0.6706], ["O", 0.6874, 0.8779, 0.9622], ["O", 0.5159, 0.1059, 0.613], ["O", 0.2629, 0.002, 0.9277], ["O", 0.5526, 0.1304, 0.8251], ["O", 0.1021, 0.9738, 0.6932], ["O", 0.3312, 0.2405, 0.6195], ["O", 0.0771, 0.3658, 0.9381], ["Ti", 0.9993, 0.6465, 0.9387], ["Si", 0.1131, 0.9165, 0.9424], ["O", 0.3216, 0.0625, 0.8531], ["Ti", 0.9318, 0.5988, 0.8195], ["Si", 0.1416, 0.4087, 0.6464], ["O", 0.9176, 0.9129, 0.8664], ["O", 0.2648, 0.6438, 0.7738], ["O", 0.7417, 0.0701, 0.6162], ["O", 0.3172, 0.5482, 0.8226], ["O", 0.1668, 0.4931, 0.8669], ["O", 0.7783, 0.4263, 0.8246], ["Ti", 0.2692, 0.1968, 0.8556], ["O", 0.7214, 0.6236, 0.747], ["O", 0.5594, 0.8536, 0.7972], ["O", 0.0087, 0.7944, 0.9206], ["Si", 0.5434, 0.8426, 0.8713], ["O", 0.2478, 0.6746, 0.7183], ["Ti", 0.7454, 0.0071, 0.7301], ["O", 0.282, 0.5999, 0.9628], ["O", 0.5284, 0.1988, 0.9207], ["O", 0.0523, 0.9911, 0.9617], ["Si", 0.856, 0.2029, 0.6673], ["O", 0.976, 0.2898, 0.6443], ["O", 0.1369, 0.5083, 0.6702], ["O", 0.2422, 0.4322, 0.7193], ["Si", 0.6866, 0.5921, 0.9421], ["O", 0.7046, 0.7144, 0.9212], ["O", 0.8996, 0.0233, 0.9137], ["Si", 0.4132, 0.0002, 0.8392], ["O", 0.103, 0.6131, 0.8261], ["O", 0.7495, 0.6522, 0.6762], ["O", 0.4085, 0.9103, 0.7546], ["O", 0.3072, 0.5145, 0.913], ["O", 0.1976, 0.3619, 0.7671], ["O", 0.8309, 0.0707, 0.806], ["O", 0.1236, 0.7948, 0.9633], ["Ti", 0.6002, 0.3049, 0.8149], ["Ti", 0.5707, 0.4585, 0.762], ["O", 0.3707, 0.1939, 0.9639], ["Si", 0.2041, 0.5281, 0.9345], ["O", 0.1468, 0.135, 0.8849], ["O", 0.9952, 0.5682, 0.6164], ["O", 0.4608, 0.0078, 0.9611], ["Si", 0.2595, 0.0294, 0.6814], ["Si", 0.0386, 0.0082, 0.7209], ["O", 0.5223, 0.5236, 0.7909], ["O", 0.8998, 0.0196, 0.7142], ["O", 0.2415, 0.3508, 0.6568], ["Si", 0.8276, 0.9914, 0.6321], ["O", 0.6174, 0.6059, 0.8447], ["O", 0.8181, 0.3268, 0.9219], ["O", 0.9786, 0.0457, 0.6189], ["Si", 0.1661, 0.6415, 0.6883], ["O", 0.1251, 0.6121, 0.9224], ["Si", 0.1609, 0.5084, 0.8332], ["O", 0.5763, 0.9098, 0.7123], ["Si", 0.3551, 0.3018, 0.6504], ["Si", 0.8531, 0.3241, 0.7252], ["O", 0.8299, 0.4671, 0.6614], ["Si", 0.9755, 0.0569, 0.8837], ["Ti", 0.7253, 0.8875, 0.9261], ["O", 0.189, 0.465, 0.6145], ["O", 0.5998, 0.8934, 0.9028], ["Ti", 0.1785, 0.4991, 0.7486], ["O", 0.5504, 0.5285, 0.9614], ["O", 0.0428, 0.3595, 0.82], ["O", 0.9248, 0.6756, 0.7856], ["O", 0.7015, 0.4801, 0.9218], ["O", 0.6064, 0.3309, 0.7777], ["O", 0.3482, 0.4047, 0.8653], ["O", 0.7453, 0.3389, 0.6142], ["Si", 0.2556, 0.3202, 0.7394], ["O", 0.7705, 0.5895, 0.6194], ["O", 0.4506, 0.3201, 0.8294], ["Ti", 0.4566, 0.4973, 0.828], ["O", 0.8293, 0.6465, 0.962], ["O", 0.991, 0.8853, 0.744], ["O", 0.9592, 0.4787, 0.9641], ["O", 0.7225, 0.8292, 0.6237], ["O", 0.4352, 0.6761, 0.8722], ["O", 0.5165, 0.4313, 0.6547], ["Ti", 0.3834, 0.8142, 0.7872], ["Ti", 0.8524, 0.7637, 0.7674], ["O", 0.9391, 0.1591, 0.8648], ["O", 0.141, 0.1655, 0.8293], ["O", 0.6699, 0.8652, 0.8511], ["O", 0.3485, 0.9922, 0.7033], ["O", 0.6716, 0.3226, 0.9647], ["O", 0.8497, 0.1889, 0.9639], ["O", 0.328, 0.891, 0.814], ["O", 0.9914, 0.4271, 0.7427], ["O", 0.8965, 0.6995, 0.8421], ["O", 0.5044, 0.9343, 0.647], ["Si", 0.7252, 0.9181, 0.7942], ["O", 0.4172, 0.3594, 0.7408], ["Ti", 0.7804, 0.7795, 0.8442], ["Ti", 0.3971, 0.8716, 0.7188], ["Si", 0.3145, 0.5201, 0.8796], ["O", 0.7599, 0.1726, 0.7407], ["O", 0.7036, 0.185, 0.66], ["O", 0.2608, 0.9595, 0.6513], ["Ti", 0.8363, 0.5631, 0.6917], ["Si", 0.3347, 0.8673, 0.6442], ["O", 0.788, 0.8154, 0.8038], ["Si", 0.4105, 0.1013, 0.944], ["O", 0.5123, 0.5903, 0.6161], ["O", 0.8997, 0.2707, 0.6973], ["O", 0.7517, 0.9098, 0.7606], ["O", 0.0289, 0.6565, 0.6931], ["O", 0.8304, 0.0427, 0.6635]]}, "definitions": "The barrier for holes is the channel's valence edge less the insulator's, and that for electrons is the insulator's conduction edge less the channel's. By our own rule, the glass's valence edge passes over one filled level for every 20 anions, which in oxides usually puts it 0.2 to 0.7 eV under the highest, and with nitrogen can put it further. Its conduction edge passes over up to as many empty levels that are spread over fewer than ten atoms.", "run_times": ["r²SCAN and HSE06 on the channel's crystal (4 atoms): 11 s on 16 vCPUs (Intel Xeon).", "melt, quench and vibrations of the glass with PET-MAD, 6 runs (111 atoms): 844 to 1,694 s each on 4 vCPUs (AMD EPYC, Intel Xeon).", "r²SCAN relaxation of the glass in the DFT code, 6 runs (111 atoms): 128 to 650 s each on 16 vCPUs (AMD EPYC).", "levels of the glass in the DFT code, once with HSE06 and twice with dielectric-dependent PBE0, 6 runs (111 atoms): 292 to 588 s each on 16 vCPUs (AMD EPYC, Intel Xeon).", "melt and quench of the insulator on the channel with PET-MAD, 10 runs (297 atoms): 1,269 to 1,766 s each on 16 vCPUs (AMD EPYC).", "r²SCAN relaxation of the stack in the DFT code, 10 runs (387 atoms): 393 to 1,180 s each on 16 vCPUs (AMD EPYC, Intel Xeon)."]}